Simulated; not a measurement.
{"formula": "Co2FeGe", "space_group": "Fm-3m", "property": "relaxed structure and ground state", "method": {"name": "vdW-DF3-opt2", "program": "VASP 6.6.1", "in_general": "The crystal is relaxed with density functional theory in VASP, a plane-wave PAW code, using vdW-DF3-opt2, a nonlocal van der Waals functional, with spin. DFT starts from a learned potential's guess (PET-MAD or PET-OMat) where that lies near the starting structure, and from the starting structure too where the guess goes far. A few collinear magnetic orders are tried wherever a moment survives, and the relaxation keeps the starting symmetry unless such an order lowers it. All this is at 0 K, for perfectly ordered crystals, without zero-point energy, spin–orbit coupling or a Hubbard U. VASP gives the energies, forces and stresses, and our own optimiser moves the atoms and the cell, with the stress corrected for the finite cutoff.", "caveats": ["This functional's exchange is a GGA's, which makes a magnetic insulator's gap far too narrow, or closes it. In our test rev-vdW-DF2 gave NiCl₂ 1.0 eV, where HSE06 gave 4.2."]}, "notes": ["This functional's exchange is a GGA's, which makes a magnetic insulator's gap far too narrow, or closes it. In our test rev-vdW-DF2 gave NiCl₂ 1.0 eV, where HSE06 gave 4.2."], "structure": {"cell": {"a": 5.689}, "sites": [["Co", "8c", 0.25, 0.25, 0.25], ["Fe", "4a", 0, 0, 0], ["Ge", "4b", 0.5, 0.5, 0.5]], "relaxed_in": "vdW-DF3-opt2", "starting_structure": "a calculated one from the Materials Project", "before_relaxation": {"space_group": "Fm-3m", "cell": {"a": 5.703}, "sites": [["Co", "8c", 0.25, 0.25, 0.25], ["Fe", "4a", 0, 0, 0], ["Ge", "4b", 0.5, 0.5, 0.5]]}}, "values": {"volume_Å3_per_atom": 11.51, "density_g_per_cm3": 8.88, "formation_energy_eV_per_atom": -0.144, "band_gap_eV": 0.0, "magnetic_order": "ferromagnetic", "net_spin_moment_μB_per_formula_unit": 5.47, "largest_atomic_spin_moment_μB": 2.79}, "notes_on_the_results": {"notes": ["Relaxed Co₂FeGe: space group Fm-3m, 4 atoms in the primitive cell, 11.51 Å³ per atom, 8.88 g/cm³", "Neighbours: Co has 4 Fe at 2.46 Å, 4 Ge at 2.46 Å and 6 Co at 2.84 Å. Fe has 8 Co at 2.46 Å and 6 Ge at 2.84 Å. Ge has 8 Co at 2.46 Å and 6 Fe at 2.84 Å.", "Formation energy: −0.144 eV per atom, from ferromagnetic hcp Co (space group P6_3/mmc), ferromagnetic bcc Fe (space group Im-3m) and Ge (space group Fd-3m).", "Magnetism: ferromagnetic, with a net moment of 5.47 μB per formula unit (μ₀M = 1.385 T). The moments within atomic spheres, whose radii are about 0.4 of each atom's shortest bond and so grow with it, are Co 1.35, Fe 2.79 μB.", "This is the lowest state found from nine collinear starts. On the structure relaxed from parallel spins, rougher runs with fewer k-points give the states these energies in meV per Co or Fe atom, by the share of pairs that are opposed: parallel, 0; 1/4 of Co–Fe at 2.46 Å and 1/3 of Co–Co at 2.85 Å (1.0 μB on Co), +74; 1/4 of Co–Fe at 2.46 Å and half of Co–Co at 2.85 Å (0.9 μB on Co), +86. With each relaxed and with the full k-points, the best other state of short period lies 77 meV per Co or Fe atom higher. An order that turns over less often, as with two layers up and two down, or unevenly, as with one spin in four, lies closer to parallel spins, at +59 meV per Co or Fe atom with the full k-points, but isn't counted as the best other state. The list leaves out further states, from +125 up.", "Band gap (vdW-DF3-opt2): none, so it is a metal. The density of states at the Fermi level, averaged over about 0.1 eV, is 0.88 per eV per atom. Its spin polarisation is 57%, in favour of the minority spin."]}, "run_times": {"this_calculation": ["VASP, vdW-DF3-opt2 single point, 11 runs: from 27 s (4 atoms, 8×8×8 k-mesh, light settings) to 5.4 min (8 atoms, 500 k-points, spin-polarised) on 16 vCPUs, summing to 25 min.", "VASP, vdW-DF3-opt2 single point, 2 runs (16 atoms, spin-polarised): 4.5 min (128 k-points, light settings) and 10 min (240 k-points) on 32 vCPUs.", "The learned potential PET-OMat, finite-difference Hessian to precondition DFT's relaxation, 7 runs: from 8 s (4 atoms) to 12 s (8 atoms) on 4 vCPUs, summing to 75 s.", "VASP, vdW-DF3-opt2 relaxation, 5 runs (spin-polarised): from 2.7 min (4 atoms, 432 k-points, 3 steps) to 13 min (8 atoms, 216 k-points, 5 steps) on 16 vCPUs, summing to 38 min.", "VASP, vdW-DF3-opt2 relaxation, 2 runs (16 atoms, spin-polarised): 28 min (108 k-points, 6 steps) and 45 min (240 k-points, 5 steps) on 32 vCPUs (AMD EPYC).", "VASP, vdW-DF3-opt2 single point with band energies (4 atoms, 13×13×13 k-mesh, bands at 96 k-points, spin-polarised): 2.1 min on 16 vCPUs (AMD EPYC).", "Together these used 64 vCPU-hours."]}}